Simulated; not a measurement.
{"formula": "K3Sb", "space_group": "Fm-3m", "property": "self-trapping of a carrier as a small polaron", "of": {"carrier": "electron"}, "method": {"name": "r²SCAN+rVV10 supercell at one k-point, searched from several distortions in PBEsol, with the carrier's self-interaction avoided by taking its energy from an orbital of the distorted, neutral cell and its forces from a run with a twentieth of it", "program": "VASP 6.6.1, with our DFT code for the permittivities", "known_error": "In 34 cases in oxides and halides, of which only three were free holes, it agreed with measurement on whether a carrier traps itself."}, "notes": ["A starting distortion around a single atom was calculated for K, and for no other element.", "The values leave out spin–orbit coupling.", "The remaining notes are on the crystal's structure and ground state.", "The gap in r²SCAN+rVV10 is typically 20 to 30% too narrow, by our tests.", "With spin–orbit coupling a gap in r²SCAN+rVV10 is usually too narrow, so it needn't be nearer the real one than the gap without."], "caution": "Some of these results are doubtful; see the notes after them.", "values": {"trapping_energy_eV": 0.0}, "structure": {"cell": {"a": 8.382}, "sites": [["K", "4a", 0, 0, 0], ["K", "8c", 0.25, 0.25, 0.25], ["Sb", "4b", 0.5, 0.5, 0.5]], "relaxed_in": "r²SCAN+rVV10", "starting_structure": "a measured one from the Crystallography Open Database"}, "ground_state": {"method": "r²SCAN+rVV10", "program": "our DFT code", "energy_above_hull_meV_per_atom": 0, "magnetic_order": "none"}, "notes_on_the_results": {"notes": ["The supercell has 48 atoms, and its images lie 11.9 Å apart. In that cell, at one mean-value k-point, away from Γ, VASP relaxed three starting distortions with PBEsol, in which none bound the electron, and then the likeliest of them with r²SCAN+rVV10. In r²SCAN+rVV10, at that k-point, the undistorted cell's lowest empty orbital is 70% on K and 30% on Sb, counting only what lies within spheres about the atoms, which would miss much of it if it is s-like.", "No self-trapped electron was found. From the likeliest starting structure it spread too far to count as localised in both functionals, even when the forces that it exerts on the atoms were artificially increased. So the trapping energy is given as 0. A large polaron, wider than the cell, isn't ruled out.", "Another form of this crystal is 1 meV per atom lower, so this one may be unstable to a distortion that this supercell can't hold."]}, "run_times": {"this_property": ["Our DFT code, r²SCAN single point, 2 runs (4 atoms): 6 s (4×4×4 k-mesh) and 6 s (7×7×7 k-mesh) on 4 vCPUs (AMD EPYC).", "Our DFT code, r²SCAN single point with band energies, 2 runs (4 atoms, 4×4×4 k-mesh): 5 s (bands at 2 k-points) and 7 s (bands at 32 k-points) on 4 vCPUs (AMD EPYC).", "Our DFT code, r²SCAN DFPT Γ-point phonons, permittivity and Born charges with their ground state (4 atoms, 6×6×6 k-mesh, further k-points of its own for the field's response): 28 s on 4 vCPUs (AMD EPYC)."]}}